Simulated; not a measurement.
{"formula": "TiIn2", "space_group": "Cmmm", "property": "plasma frequency and Fermi velocity", "method": {"name": "r²SCAN", "program": "The DFT code and BoltzTraP2 26.3.1", "known_error": "In our tests on 28 metals, its plasma frequencies missed the measured ones by 13% in the median and were mostly too high, most of all in the magnets Fe and FeSn, at 1.7 and 2.6 times the measured."}, "notes": ["BoltzTraP2 interpolated the bands from 1870 irreducible k-points. The sums over the Fermi surface are at 300 K, without spin–orbit coupling. The plasma frequency is Drude's, unscreened. All electrons are taken to have one mean free path λ, which isn't calculated. Correlations that make electrons heavier are left out."], "values": {"plasma_frequency_eV": 3.32, "rms_fermi_velocity_1e5_m_per_s": 4.41, "resistivity_times_mean_free_path_1e-16_ohm_m2": 20.8, "lowest_plasma_frequency_eV": 2.74, "highest_plasma_frequency_eV": 3.63, "resistivity_times_mean_free_path_along_best_axis_1e-16_ohm_m2": 17.4, "resistivity_times_mean_free_path_along_worst_axis_1e-16_ohm_m2": 28.6}, "structure": {"cell": {"a": 4.26, "b": 13.113, "c": 4.347}, "sites": [["Ti", "4i", 0, 0.3421, 0], ["In", "2a", 0, 0, 0], ["In", "2c", 0.5, 0, 0.5], ["In", "4j", 0, 0.1761, 0.5]], "relaxed_in": "r²SCAN", "starting_structure": "a calculated one from the Alexandria database"}, "ground_state": {"method": "r²SCAN", "program": "dft", "energy_above_hull_meV_per_atom": 88, "magnetic_order": "none"}, "notes_on_the_results": {"notes": ["The plasma frequency is 3.63 eV along a, 3.53 along b and 2.74 along c, with a root mean square of 3.32. On their own k-mesh, these sums have 0.44 states per eV and atom at the Fermi level.", "The resistivity times λ is 17.4 × 10⁻¹⁶ Ω m² along a, 19.4 along b and 28.6 along c, with a harmonic mean of 20.8."]}, "run_times": {"this_property": ["r²SCAN single point with band energies (6 atoms, 378 k-points, bands at 122 k-points): 18 s on 4 vCPUs (Intel Xeon).", "r²SCAN single point with band energies, 6 runs (6 atoms, 378 k-points): from 11 s (bands at 285 k-points) to 24 s (bands at 1,870 k-points) on 16 vCPUs (Intel Xeon), summing to 82 s.", "BoltzTraP2, band interpolation and Boltzmann transport, 4 runs (6 atoms, 4 bands): from 3 s (122 irreducible k-points) to 17 s (1,870 irreducible k-points) on 4 vCPUs (Intel Xeon), summing to 27 s.", "Together these used 25 vCPU-minutes."]}}